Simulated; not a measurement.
{"title": "The resistivity that dilute Nb adds to Al", "method": "Plane-wave PAW DFT in our DFT code, at 570 eV with a Fermi–Dirac smearing of 0.1 eV. In a small cell of 64 sites, r²SCAN relaxed each defect from one or more shaken starts with no symmetry, and the lowest end was searched for lower electronic and magnetic states in each functional but LAK, which is run without spin, and only where r²SCAN finds no moment. A moment that gains under 0.01 eV is dropped. That form, and up to two within 0.2 eV of it, were then relaxed with their symmetry held in a large cell of 216 sites at the crystal's own lattice, which chose between them. The resistivity is that of a lone defect in the infinite metal, to all orders in the large cell's self-consistent potential (on 4×4×4 k-points), and is averaged over its equivalent sites and orientations. One at.% is one defect for each 100 of the crystal's atoms. PBEsol, RPBE and LAK take the same structure, scaled to their own volume of the crystal. It's the cold, dilute limit, with no phonons, clusters or Kondo effect, and with no spin–orbit coupling unless that is named.", "our tests": "In our r²SCAN tests on about ten symmetric defects in six good metals, a denser mesh or a smearing of 0.04 eV changed the resistivity by at most 2%, and a cell of half the size by at most 4% (or 5% for one very weak scatterer). On 28 impurities' places, about twice as many fresh starts of the same kinds found nothing lower by more than about 0.01 eV, but other kinds of start often did. The functionals' spread is no bound on the error. Where H, B, C, N, O, F, P, S, Cl or Ar stands for a host atom, it was also searched from farther off that site. That found a lower form or pair at about one site in five, as their records say. Other guests had that search only in a few roomy hosts. About 600 of the searched sites also had a wider search in VASP, which led to a still lower form or pair at about 4% of them, so some of the rest probably have one too.", "lab check": "This method passed its lab check on elemental metals. The main method differed from the measured residual resistivities of 67 solutes and vacancies, in 12 elemental metals, by 30% on average, where our limit for passing is 35%. The 6 vacancies were off by a factor of 1.6 on average (5 too high), and the 12 solutes in cobalt by a factor of 1.6 on average (11 too low). The worst was a magnetic solute, too low by a factor of 4.9 in r²SCAN, but within a quarter in three other functionals. The main method differed from 6 less certain values, among them Ru's only two, by a factor of 2.3 on average. We found no measurement for Rh, Ir or a compound.", "host": {"formula": "Al", "structure": "fcc", "space group": "Fm-3m (225)", "a, b and c in r²SCAN, Å": [3.995, 3.995, 3.995]}, "defects": [{"defect": "Nb on the Al site", "the added resistivity in the dilute limit, in µΩ·cm per at.%, as a mean over directions": {"r²SCAN": 7.85, "PBEsol": 7.25, "RPBE": 7.16, "LAK": 8.29}, "the methods' range, as % of their mean": 15, "that resistivity from the small cell, in r²SCAN": {"relaxed": 7.83, "with the host's atoms left on their sites": 7.83}, "the relaxed defect, in r²SCAN": {"nearest atoms' distances from it, Å (and those of their sites in the perfect crystal)": ["12 Al at 2.81 (2.83)"], "largest move of a host atom, Å": 0.04, "swelling of the crystal at a fixed number of sites, Å³, from the stress": 2.8}, "search": {"starts": 1}}], "series": ["The resistivity of Nb in place of an atom in conductors for wiring", "The resistivity of foreign atoms on the Al site of Al"], "structures, in r²SCAN": {"crystal": {"primitive vectors, Å": [[0.0, 1.9977, 1.9977], [1.9977, 0.0, 1.9977], [1.9977, 1.9977, 0.0]], "atoms, Å": ["Al 0 0 0"], "supercell, in primitive vectors": [[6, 0, 0], [0, 6, 0], [0, 0, 6]]}, "Nb on the Al site": {"place in the crystal, Å": [0.0, 0.0, 0.0], "nearest atoms, from there": ["Nb 0 0 0", "Al 1.989 1.989 0", "Al -1.989 -1.989 0", "Al 1.989 0 1.989", "Al 0 -1.989 1.989", "Al -1.989 0 -1.989", "Al 0 1.989 -1.989", "Al 0 1.989 1.989", "Al -1.989 0 1.989", "Al -1.989 1.989 0", "Al 0 -1.989 -1.989", "Al 1.989 0 -1.989", "Al 1.989 -1.989 0", "Al 0 0 4.031", "Al 0 4.031 0", "Al -4.031 0 0", "Al 4.031 0 0", "Al 0 -4.031 0", "Al 0 0 -4.031"]}}, "run_times": ["r²SCAN relaxation of the perfect crystal in our DFT code (1 atoms): 3 s on 8 vCPUs (AMD EPYC).", "r²SCAN relaxations from several starts, without symmetry, in our DFT code (64 atoms): 242 s on 16 vCPUs (Intel Xeon).", "r²SCAN search for lower electronic states in our DFT code (64 atoms): 67 s on 16 vCPUs (Intel Xeon).", "PBEsol stresses of the perfect crystal, for its volume, in our DFT code (1 atoms): 5 s on 8 vCPUs (AMD EPYC).", "PBEsol search for lower electronic states in our DFT code (64 atoms): 61 s on 16 vCPUs (Intel Xeon).", "RPBE stresses of the perfect crystal, for its volume, in our DFT code (1 atoms): 6 s on 8 vCPUs (AMD EPYC).", "RPBE search for lower electronic states in our DFT code (64 atoms): 38 s on 16 vCPUs (AMD EPYC).", "r²SCAN relaxation in our DFT code (216 atoms): 90 s on 16 vCPUs (Intel Xeon).", "r²SCAN residual resistivity in our DFT code, 3 runs (64 to 216 atoms): 39 to 389 s each on 16 vCPUs (Intel Xeon, Intel Xeon 6975P-C, Intel Xeon Platinum 8488C).", "PBEsol residual resistivity in our DFT code (216 atoms): 265 s on 16 vCPUs (Intel Xeon).", "RPBE residual resistivity in our DFT code (216 atoms): 296 s on 16 vCPUs (Intel Xeon 6975P-C).", "LAK stresses of the perfect crystal, for its volume, in our DFT code (1 atoms): 6 s on 8 vCPUs (AMD EPYC).", "LAK residual resistivity in our DFT code (216 atoms): 445 s on 16 vCPUs (AMD EPYC 9755).", "r²SCAN single point on the perfect supercell in our DFT code, 2 runs (64 to 216 atoms): 6 to 13 s each on 16 vCPUs (AMD EPYC).", "PBEsol single point on the perfect supercell in our DFT code (216 atoms): 13 s on 16 vCPUs (AMD EPYC).", "RPBE single point on the perfect supercell in our DFT code (216 atoms): 14 s on 16 vCPUs (AMD EPYC).", "r²SCAN stresses of the perfect crystal, for its volume, in our DFT code (1 atoms): 4 s on 8 vCPUs (AMD EPYC)."]}